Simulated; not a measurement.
{"formula": "Ti5ZnAl3", "space_group": "P6_3/mcm", "property": "orbital make-up of the electronic states", "method": {"name": "r²SCAN, with Löwdin's projections of the states", "program": "our DFT code", "known_error": "In our tests on 61 crystals, our DFT code and VASP agreed within 0.05 eV on a centre and 1 point on a share nine times in ten, but another choice of orbitals often changes a share by 10 to 60% of itself, and typically moves a centre by 0.1 eV, or by 0.3 for an early metal's d and 0.7 for a metal's p."}, "notes": ["Our DFT code projects the states on free atoms' orbitals, made orthogonal by Löwdin's method, and our own script averages over energy, so counts and shares are approximate.", "A shell's centre is the mean energy of the middle 80% of its filled states, over all its element's atoms, and its marks are the means around their 10% and 90% points. Its count includes its share of the bonds, so a formally empty shell has one too.", "In our tests against measurement (in arXiv:1505.05245 and arXiv:2007.11150), r²SCAN put the d states of Zn and Cd 1.6 to 3.2 eV too high.", "Energies are from the Fermi level, and states are counted down to −17 eV. A shell may have gaps between its marks, so its centre is a mean and needn't be a level. Weight in a distant band can pull a mark far out, and the centre too.", "Densities of states are of both spins, and are converged to about 5%, except beside narrow peaks and in dips. Those at the Fermi level are averaged over about 0.1 eV, so beside a steep edge they take in its tail.", "The rest of the states lies in shells that aren't named, such as most elements' outer s, or in no orbital, as between the atoms. Most metals' empty p shells aren't projected on, so their neighbours' counts and shares take in part of that weight."], "caution": "The crystal's structure or ground state is in some doubt; see the notes after the results.", "values": {"filled_shells": {"Ti 3d": {"electrons_per_atom": 3.0, "centre_eV": -1.27, "lower_mark_eV": -3.7, "upper_mark_eV": -0.2}, "Zn 3d": {"electrons_per_atom": 9.9, "centre_eV": -7.39, "lower_mark_eV": -7.7, "upper_mark_eV": -7.1}, "Al 3p": {"electrons_per_atom": 2.6, "centre_eV": -2.31, "lower_mark_eV": -5.4, "upper_mark_eV": -0.8}}, "states_at_the_fermi_level_per_eV_per_atom": 0.59, "mean_states_per_eV_per_atom_in_ranges_from_the_fermi_level": {"−1.5 to 0 eV": 0.98, "−0.3 to 0 eV": 0.81, "0 to 0.3 eV": 0.51, "0 to 1.5 eV": 0.81}, "shares_at_the_fermi_level_percent": {"Ti 3d": 85, "Al 3p": 8, "the rest": 8}, "states_at_the_fermi_level_per_eV_per_atom_of_its_element": {"Ti 3d": 0.9, "Zn 3d": 0.008, "Al 3p": 0.14}}, "structure": {"cell": {"a": 7.869, "c": 5.423}, "sites": [["Ti", "4d", "1/3", "2/3", 0], ["Ti", "6g", 0.3003, 0, 0.25], ["Zn", "2b", 0, 0, 0], ["Al", "6g", 0.6356, 0, 0.25]], "relaxed_in": "r²SCAN", "starting_structure": "a calculated one from the Alexandria database"}, "ground_state": {"method": "r²SCAN", "program": "our DFT code", "energy_above_hull_meV_per_atom": 29, "magnetic_order": "antiferromagnetic"}, "notes_on_the_results": {"notes": ["Within 1.5 eV of the Fermi level the density of states, per eV and atom and averaged over about 0.1 eV, is highest (1.15) at the upper end of that range. Within 1.5 eV of the Fermi level it is lowest (0.50) at +0.15 eV.", "The remaining notes are on the crystal's structure and ground state.", "DFT often gives a metal weak moments that the real one lacks, so this one's may not be real."]}, "run_times": {"this_property": ["Our DFT code, r²SCAN single point with density of states (18 atoms, 175 k-points, 1,200-point k-mesh for the density of states, spin-polarised): 2.7 min on 16 vCPUs (Intel Xeon)."]}}